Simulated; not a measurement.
{"material": "amorphous SiO₂/largely crystalline HfO₂ with an oxide layer of 50% Po and 50% Zr", "family": "dipole layers between amorphous silica and largely crystalline hafnia", "design": {"dopant": "Zr", "codopant": "Po", "share": 50}, "added_cations_1e14_per_cm2": {"Po": 3.63, "Zr": 3.63}, "method": "Learned potentials made this structure. NEP89 quenched the two films, and PET-MAD relaxed them, and then, with every mass set to 25 u, melted the middle of the stack at 5000 K, held it at 3200 K for 4.5 ps, cooled it to 1400 K in 9 ps and then to 100 K, and relaxed it. r²SCAN at 500 eV (PAW, Γ point, dipole correction) then relaxed it for up to 12 steps, towards 0.12 eV/Å. Atoms tagged 0 stayed where the potentials put them, and those tagged 2 moved as one body. The undoped stacks' and crystalline oxides' values were calculated beforehand in the DFT code, with the same PAW files. A threshold shift is the vacuum step of a blank, which is the same stack with a layer of HfO₂, less this stack's.", "check_against_measurements": "This method missed its check: for six elements, differences between mean shifts were 0.32 V off, where 0.25 was allowed and predicting no change gives 0.44. That supports a large change's direction, and not its size. The other quantities are unchecked. No measured shift was compared for Po. No measured shift was compared for Zr.", "limits": "There is no silicon channel, gate metal or fixed charge, and the layer was put at the interface by hand. The potentials have no explicit long-range electrostatics. PET-MAD's energies favour large dipoles more than r²SCAN's do, so it probably exaggerates differences between layers. The slab's free faces can set its gap. The melt's height is fixed by an assumed volume for each oxide, which the added thickness mostly repeats.", "note": "This is one small glass. Its step scatters from glass to glass by 0.6 to 1.2 V, depending on the layer, so only the mean of many is a prediction. A state's shares are as the DFT code divides it among the atoms, and another division would give other shares.", "zero_of_the_shifts": "The blank only adds HfO₂ to HfO₂, which should shift nothing, yet its vacuum step lies 0.26 ± 0.05 V from that of the stack with no layer, for an unknown cause. So the zero of these shifts is unsure by about that much, and those from the blank were mostly more negative than the measured ones.", "threshold_shift_of_all_cells_V": {"mean": -0.656, "standard_error": 0.065, "cells": 125, "mean_from_the_stack_with_no_layer": -0.385}, "r2SCAN": {"vacuum_step_hafnia_less_silica_eV": -0.843, "slab_gap_eV": 3.593, "highest_filled_state_shares": {"Si": 0.0, "O": 0.95, "Hf": 0.05, "Zr": 0.0, "Po": 0.0}, "lowest_empty_state_shares": {"Si": 0.01, "O": 0.45, "Hf": 0.08, "Zr": 0.11, "Po": 0.35}, "threshold_shift_V": -0.553, "largest_force_left_eV_per_angstrom": 0.113, "dopants": {"Po": {"effective_coordination_number": 3.53, "oxygen_bond_angstrom": 2.061, "share_of_its_oxygens_on_Si": 0.14, "share_of_its_oxygens_on_Hf": 0.79}, "Zr": {"effective_coordination_number": 5.31, "oxygen_bond_angstrom": 2.081, "share_of_its_oxygens_on_Si": 0.33, "share_of_its_oxygens_on_Hf": 0.67}}, "Si_O_Si_bridges": 43, "oxygens_on_one_Si": 10, "O_O_bonds": 0}, "structure_from_the_learned_potentials": {"cell_angstrom": [10.5, 10.5, 29.0], "elements": "Si O O Si O O O O O O O O O O Si O O O O Si O Si O Si O O O Si O O Si O Si Si O O O O O Si O O Si Si Si Si Si O O O O O O Si Si O O O Si Si Si Si O O O O O O Si Si O O O O Hf O O Hf Hf O O Hf O O O O O Hf Hf O O Hf Hf O O Hf O O O O O Hf O O O Hf Hf Hf O O Hf O O O Hf O O O O O O O O Hf O Hf Hf Hf Hf O O O O O O O O Hf Hf Hf Hf O O O Zr O O Zr Po O O O Po O O Po O O O O O O O Zr O Po Zr O", "tags": "100111110011010010000000101011011001100100010100000110010011110011111001221221222221111112221121211121212221121212221122112211212111221212221111111111111111111111111111", "positions_angstrom": [[5.217, 5.075, 9.703], [6.033, 1.217, 6.141], [3.886, 8.082, 8.457], [5.26, 6.479, 12.438], [1.417, 0.906, 11.787], [1.889, 6.672, 11.836], [10.334, 0.398, 9.591], [6.264, 3.866, 9.939], [4.447, 2.524, 7.867], [1.002, 2.716, 5.104], [3.099, 2.831, 12.432], [6.765, 10.425, 12.323], [8.086, 0.843, 7.826], [1.336, 7.738, 9.476], [3.244, 1.565, 8.397], [6.092, 9.52, 7.673], [8.514, 6.818, 14.894], [9.304, 9.105, 7.875], [6.905, 5.936, 5.869], [1.547, 9.244, 5.708], [5.449, 5.414, 8.12], [9.769, 4.477, 8.336], [0.288, 3.91, 7.236], [2.596, 6.413, 5.831], [6.468, 6.159, 13.485], [10.462, 9.365, 5.428], [8.049, 9.866, 10.056], [6.982, 0.121, 6.843], [2.887, 8.958, 11.055], [3.659, 4.74, 10.043], [2.14, 1.703, 5.719], [7.537, 1.851, 10.705], [1.597, 8.008, 11.04], [4.805, 9.402, 8.644], [7.857, 9.764, 5.774], [8.764, 3.311, 8.907], [9.925, 3.532, 15.884], [8.753, 5.523, 7.646], [1.642, 5.239, 5.233], [2.95, 1.46, 11.578], [5.622, 3.816, 5.968], [9.032, 7.354, 5.812], [8.516, 5.862, 6.082], [7.854, 0.405, 11.28], [4.952, 2.414, 6.316], [0.178, 0.092, 11.174], [9.152, 8.893, 6.24], [4.192, 6.049, 5.811], [2.104, 0.169, 5.167], [2.278, 7.878, 5.126], [9.487, 4.816, 5.221], [2.98, 1.814, 9.975], [0.371, 8.999, 11.514], [5.515, 5.344, 6.484], [2.284, 7.912, 8.208], [5.269, 9.468, 10.191], [2.138, 6.531, 7.386], [2.01, 1.713, 7.355], [8.977, 10.36, 8.81], [9.891, 5.091, 11.294], [7.033, 6.098, 15.038], [7.763, 3.351, 10.191], [3.814, 0.082, 8.235], [1.738, 9.137, 7.311], [10.353, 5.198, 9.687], [9.342, 0.487, 12.036], [8.498, 4.232, 11.332], [4.06, 0.361, 12.091], [4.375, 9.329, 11.542], [0.465, 4.179, 5.646], [3.65, 2.209, 5.369], [5.61, 6.206, 10.856], [7.275, 10.132, 23.83], [2.027, 3.121, 23.847], [5.123, 8.525, 19.515], [2.027, 10.125, 23.835], [4.47, 6.618, 23.896], [1.877, 8.367, 19.71], [5.899, 3.121, 22.356], [9.714, 3.124, 23.893], [7.274, 3.128, 23.823], [0.654, 10.126, 22.363], [9.716, 6.628, 23.887], [5.005, 5.302, 18.377], [3.107, 3.352, 19.452], [2.394, 9.989, 16.288], [5.844, 6.758, 20.326], [4.366, 3.463, 17.702], [6.463, 4.938, 19.693], [2.027, 6.628, 23.846], [4.47, 3.116, 23.891], [0.656, 3.127, 22.372], [1.448, 4.695, 19.436], [8.667, 2.306, 18.684], [10.039, 4.875, 22.078], [4.173, 6.64, 17.018], [2.063, 8.373, 21.884], [0.662, 8.55, 18.133], [5.936, 10.24, 20.213], [4.437, 1.421, 18.503], [7.311, 8.375, 21.878], [8.423, 3.934, 17.358], [10.038, 8.377, 22.072], [0.975, 6.556, 20.201], [2.066, 4.878, 21.89], [8.569, 8.376, 23.46], [3.319, 1.368, 23.469], [6.76, 1.355, 19.114], [4.528, 4.791, 15.928], [7.313, 4.883, 21.874], [2.832, 1.326, 19.812], [4.47, 10.118, 23.894], [6.047, 7.088, 15.931], [9.716, 10.126, 23.886], [8.566, 1.376, 23.458], [7.31, 1.376, 21.872], [3.364, 9.816, 19.747], [3.413, 7.328, 18.947], [10.038, 1.379, 22.073], [4.783, 1.369, 22.072], [2.521, 4.896, 17.575], [6.037, 3.036, 20.273], [4.788, 4.872, 22.081], [3.319, 8.368, 23.469], [6.541, 0.354, 17.387], [6.6, 0.78, 14.095], [8.566, 4.875, 23.461], [0.52, 9.395, 16.261], [5.9, 10.122, 22.361], [0.519, 3.089, 20.299], [7.787, 9.526, 14.732], [1.342, 1.29, 18.544], [2.063, 1.38, 21.884], [4.786, 8.369, 22.078], [6.443, 3.162, 17.83], [7.276, 6.627, 23.84], [1.974, 4.062, 14.697], [0.657, 6.626, 22.369], [5.905, 6.622, 22.366], [3.322, 4.869, 23.474], [10.188, 1.337, 19.629], [0.202, 8.39, 14.559], [8.596, 10.464, 19.468], [8.05, 5.346, 18.68], [4.129, 0.239, 16.725], [8.936, 8.932, 17.076], [0.603, 4.209, 11.922], [4.044, 3.565, 14.448], [1.13, 5.34, 16.07], [6.952, 8.257, 18.501], [5.316, 10.213, 15.206], [0.004, 4.679, 18.032], [8.906, 8.477, 19.079], [9.615, 6.476, 12.07], [4.895, 8.101, 12.497], [9.057, 8.11, 13.428], [3.83, 2.243, 16.094], [7.404, 4.751, 15.798], [2.52, 6.947, 15.978], [8.188, 1.92, 14.438], [5.511, 2.401, 13.895], [0.688, 10.112, 20.326], [10.353, 0.68, 15.781], [2.53, 4.78, 11.687], [4.111, 5.381, 12.929], [10.155, 2.169, 14.448], [6.844, 9.062, 16.478], [4.803, 8.746, 17.428]]}, "structure_after_r2SCAN": {"cell_angstrom": [10.5, 10.5, 29.0], "elements": "Si O O Si O O O O O O O O O O Si O O O O Si O Si O Si O O O Si O O Si O Si Si O O O O O Si O O Si Si Si Si Si O O O O O O Si Si O O O Si Si Si Si O O O O O O Si Si O O O O Hf O O Hf Hf O O Hf O O O O O Hf Hf O O Hf Hf O O Hf O O O O O Hf O O O Hf Hf Hf O O Hf O O O Hf O O O O O O O O Hf O Hf Hf Hf Hf O O O O O O O O Hf Hf Hf Hf O O O Zr O O Zr Po O O O Po O O Po O O O O O O O Zr O Po Zr O", "tags": "100111110011010010000000101011011001100100010100000110010011110011111001221221222221111112221121211121212221121212221122112211212111221212221111111111111111111111111111", "positions_angstrom": [[5.204, 5.128, 9.707], [6.033, 1.217, 6.141], [3.886, 8.082, 8.457], [5.374, 6.583, 12.326], [1.424, 0.977, 11.767], [1.894, 6.761, 11.903], [10.358, 0.445, 9.538], [6.238, 3.91, 9.98], [4.447, 2.524, 7.867], [1.002, 2.716, 5.104], [3.146, 2.872, 12.397], [6.79, 10.478, 12.27], [8.086, 0.843, 7.826], [1.36, 7.729, 9.491], [3.244, 1.565, 8.397], [6.092, 9.52, 7.673], [8.655, 6.996, 14.779], [9.304, 9.105, 7.875], [6.905, 5.936, 5.869], [1.547, 9.244, 5.708], [5.449, 5.414, 8.12], [9.769, 4.477, 8.336], [0.288, 3.91, 7.236], [2.596, 6.413, 5.831], [6.656, 6.325, 13.299], [10.462, 9.365, 5.428], [8.09, 9.873, 10.037], [6.982, 0.121, 6.843], [2.913, 9.011, 11.025], [3.656, 4.833, 10.132], [2.14, 1.703, 5.719], [7.528, 1.876, 10.648], [1.627, 8.06, 11.038], [4.805, 9.402, 8.644], [7.857, 9.764, 5.774], [8.741, 3.331, 8.896], [10.191, 3.711, 15.62], [8.753, 5.523, 7.646], [1.642, 5.239, 5.233], [2.969, 1.509, 11.551], [5.622, 3.816, 5.968], [9.032, 7.354, 5.812], [8.516, 5.862, 6.082], [7.87, 0.444, 11.22], [4.952, 2.414, 6.316], [0.203, 0.157, 11.118], [9.152, 8.893, 6.24], [4.192, 6.049, 5.811], [2.104, 0.169, 5.167], [2.278, 7.878, 5.126], [9.487, 4.816, 5.221], [2.974, 1.842, 9.958], [0.397, 9.07, 11.454], [5.515, 5.344, 6.484], [2.284, 7.912, 8.208], [5.291, 9.51, 10.177], [2.138, 6.531, 7.386], [2.01, 1.713, 7.355], [8.998, 10.375, 8.787], [9.887, 5.134, 11.262], [7.195, 6.229, 14.856], [7.744, 3.393, 10.182], [3.814, 0.082, 8.235], [1.738, 9.137, 7.311], [10.381, 5.184, 9.668], [9.363, 0.541, 11.975], [8.506, 4.256, 11.317], [4.068, 0.414, 12.073], [4.397, 9.392, 11.525], [0.465, 4.179, 5.646], [3.65, 2.209, 5.369], [5.68, 6.334, 10.739], [7.416, 10.333, 23.522], [2.168, 3.322, 23.54], [5.319, 8.707, 19.266], [2.168, 10.326, 23.527], [4.611, 6.819, 23.588], [2.055, 8.56, 19.417], [6.04, 3.322, 22.048], [9.855, 3.326, 23.586], [7.415, 3.329, 23.516], [0.795, 10.327, 22.056], [9.857, 6.829, 23.579], [5.197, 5.472, 18.13], [3.309, 3.56, 19.187], [2.582, 10.14, 16.017], [6.029, 6.938, 20.031], [4.598, 3.639, 17.47], [6.688, 5.136, 19.414], [2.168, 6.829, 23.538], [4.611, 3.317, 23.583], [0.797, 3.328, 22.065], [1.638, 4.909, 19.153], [8.902, 2.503, 18.388], [10.18, 5.077, 21.77], [4.341, 6.807, 16.787], [2.204, 8.574, 21.576], [0.868, 8.674, 17.827], [6.107, 10.445, 19.915], [4.691, 1.609, 18.25], [7.452, 8.576, 21.571], [8.672, 4.122, 17.09], [10.178, 8.578, 21.764], [1.114, 6.765, 19.901], [2.207, 5.079, 21.583], [8.71, 8.577, 23.153], [3.46, 1.569, 23.161], [6.977, 1.546, 18.825], [4.737, 4.94, 15.706], [7.454, 5.084, 21.567], [3.132, 1.543, 19.589], [4.611, 10.319, 23.586], [6.214, 7.221, 15.741], [9.857, 10.327, 23.579], [8.707, 1.577, 23.15], [7.451, 1.578, 21.564], [3.537, 10.008, 19.471], [3.6, 7.492, 18.697], [10.179, 1.58, 21.766], [4.924, 1.57, 21.764], [2.716, 5.104, 17.284], [6.206, 3.234, 19.966], [4.929, 5.073, 21.773], [3.46, 8.569, 23.162], [6.767, 0.543, 17.082], [6.767, 0.944, 13.993], [8.707, 5.077, 23.153], [0.71, 9.531, 15.986], [6.041, 10.323, 22.053], [0.674, 3.323, 19.993], [7.985, 9.68, 14.532], [1.625, 1.471, 18.347], [2.204, 1.582, 21.576], [4.927, 8.571, 21.77], [6.67, 3.332, 17.55], [7.417, 6.828, 23.532], [2.206, 4.407, 14.32], [0.798, 6.828, 22.061], [6.046, 6.823, 22.058], [3.463, 5.07, 23.166], [10.415, 1.542, 19.342], [0.323, 8.515, 14.307], [8.772, 10.692, 19.201], [8.251, 5.555, 18.376], [4.29, 0.377, 16.51], [9.136, 9.146, 16.847], [0.582, 4.269, 11.955], [4.245, 3.666, 14.272], [1.344, 5.578, 15.779], [7.174, 8.461, 18.288], [5.459, 10.334, 15.004], [0.216, 4.907, 17.739], [9.12, 8.731, 18.85], [9.623, 6.554, 11.961], [4.933, 8.171, 12.465], [9.124, 8.241, 13.276], [3.975, 2.392, 15.879], [7.59, 4.853, 15.531], [2.705, 7.168, 15.721], [8.371, 2.09, 14.289], [5.712, 2.554, 13.639], [0.764, 10.23, 20.008], [10.588, 0.85, 15.546], [2.524, 4.867, 11.81], [4.282, 5.467, 12.832], [10.314, 2.312, 14.224], [7.041, 9.202, 16.279], [4.992, 8.916, 17.205]]}, "run_times": ["melt and quench of 2 cells with the learned potential PET-MAD, 64 runs (168 atoms): 2,238 to 5,325 s each on 4 vCPUs (AMD EPYC, Intel Xeon).", "r²SCAN relaxation, 127 runs (168 atoms): 553 to 5,381 s each on 16 vCPUs (AMD EPYC, Intel Xeon).", "HSE06 single point, 4 runs (168 atoms): 785 to 1,457 s each on 16 vCPUs (AMD EPYC, Intel Xeon)."]}